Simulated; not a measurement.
{"formula": "AgCuF4", "space_group": "P2_1/c", "property": "altermagnetism and spin splitting", "method": {"name": "r²SCAN+U (U = 3 eV on Cu)", "program": "dft", "known_error": "Its classing of a given order agreed with a second analysis for all 137 antiferromagnets in our tests, so it is as sure as the calculated order and structure."}, "notes": ["In the calculated order, spins are opposed in half of the Ag–Cu pairs at 3.33 Å and in half at 3.79 Å. The real crystal's pattern can be another.", "The remaining notes are on the crystal's structure and ground state.", "r²SCAN+U can choose the wrong magnetic order, or give one to a crystal that really has none.", "Where Cu is beyond divalent, the gap and the moments can be false: r²SCAN with a U gave both to LaCuO₃, whose films are paramagnetic metals (Wang et al., arXiv:2504.07369, 2025)."], "caution": "The crystal's structure or ground state is in some doubt; see the notes after the results.", "values": {"is_altermagnet": false, "largest_spin_moment_within_a_sphere_μB": 0.78, "best_other_order_less_best_altermagnet_meV_per_magnetic_atom": -5.0}, "structure": {"cell": {"a": 5.592, "b": 5.118, "c": 5.846, "beta": 108.72}, "sites": [["Ag", "2a", 0, 0, 0], ["Cu", "2d", 0.5, 0, 0.5], ["F", "4e", 0.1867, 0.1768, 0.4272], ["F", "4e", 0.3489, 0.6852, 0.7029]], "relaxed_in": "r²SCAN+U (U = 3 eV on Cu)", "starting_structure": "a calculated one, made by putting other elements into a structure from the Materials Project or the Crystallography Open Database and relaxing it with the learned potential PET-OMat"}, "ground_state": {"method": "r²SCAN+U", "program": "dft", "energy_above_hull_meV_per_atom": 18, "magnetic_order": "antiferromagnetic"}, "notes_on_the_results": {"notes": ["It isn't an altermagnet, since a translation takes one spin's atoms to the other's, which makes the two spins' bands the same at every k-point. Of the orders that were searched, the best altermagnet lies 5 meV per Ag or Cu atom higher.", "The remaining notes are on the crystal's structure and ground state.", "The crystal has moments on Ag, which has no U, and in our tests on such compounds the gap in r²SCAN+U was typically a third of HSE06's."]}}